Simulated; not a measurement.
{"formula": "PdCrO2", "space_group": "R-3m", "property": "relaxed structure and ground state", "method": {"name": "r²SCANh", "program": "dft", "in_general": "The crystal is relaxed with density functional theory in a plane-wave PAW code, using r²SCANh, a hybrid of r²SCAN with a tenth of exact exchange, with spin. DFT starts from a learned potential's guess (PET-MAD or PET-OMat) where that lies near the starting structure, and from the starting structure too where the guess goes far. A few collinear magnetic orders are tried wherever a moment survives, and the relaxation keeps the starting symmetry unless such an order lowers it. All this is at 0 K, for perfectly ordered crystals, without zero-point energy, spin–orbit coupling, a Hubbard U or long-range dispersion forces. Here r²SCAN relaxes each crystal first and searches its magnetic orders. r²SCANh then relaxes it again on a coarser k-mesh, and its energy is corrected to the usual mesh by the change that r²SCAN shows between the two. That leaves an error of about 2 meV per atom in an insulator, and up to 20 in a metal. Where both functionals give a crystal no moments and a gap of over 0.15 eV, and r²SCAN shows that the coarser mesh displaces its structure, that is corrected in the same way."}, "notes": ["r²SCANh began from r²SCAN's result, and ran on a coarser k-mesh. Its energy is corrected to the usual mesh by the change that r²SCAN shows between the two, which in a metal leaves it uncertain by 5 to 20 meV per atom."], "structure": {"cell": {"a": 2.923, "c": 18.057}, "sites": [["Pd", "3a", 0, 0, 0], ["Cr", "3b", 0, 0, 0.5], ["O", "6c", 0, 0, 0.1107]], "relaxed_in": "r²SCANh", "starting_structure": "a calculated one from the Materials Project", "before_relaxation": {"space_group": "R-3m", "cell": {"a": 2.944, "c": 18.058}, "sites": [["Pd", "3a", 0, 0, 0], ["Cr", "3b", 0, 0, 0.5], ["O", "6c", 0, 0, 0.1113]]}}, "values": {"volume_Å3_per_atom": 11.14, "density_g_per_cm3": 7.1, "formation_energy_eV_per_atom": -1.754, "band_gap_eV": 0.0, "magnetic_order": "antiferromagnetic", "net_spin_moment_μB_per_formula_unit": 0.0, "largest_atomic_spin_moment_μB": 2.39}, "notes_on_the_results": {"notes": ["Relaxed PdCrO₂: space group R-3m, 4 atoms in the primitive cell, 11.14 Å³ per atom, 7.10 g/cm³", "Neighbours: Pd has 2 O at 2.00 Å (180° apart) and 6 Pd at 2.92 Å. Cr has 6 O at 1.97 Å [CrO₆ octahedron, angles 84 to 96°]. O has 3 Cr at 1.97 Å and 1 Pd at 2.00 Å. The shortest Cr–Cr distance is 2.92 Å and Pd–Cr 3.45 Å.", "Formation energy: −1.754 eV per atom, from fcc Pd (space group Fm-3m, ferromagnetic in the lowest state that our search found in r²SCANh, unlike the real metal), antiferromagnetic bcc Cr (space group Im-3m) and O₂ molecules.", "Magnetism: undecided, since r²SCANh can't rank its best parallel and opposed orders. The results here are for the one that is antiferromagnetic, with no net moment. Spins are opposed in 2/3 of the Cr–Cr pairs at 2.92 Å. The spins form (110) layers 1.5 Å apart, two up and two down. The moments within atomic spheres, whose radii are about 0.4 of each atom's shortest bond and so grow with it, are Cr ±2.39 μB. r²SCAN searched the magnetic orders from 11 collinear starts, and its best with opposed spins was then relaxed in r²SCANh, as were parallel spins. In r²SCANh it lies 24 meV per Cr below them, give or take 80 on these k-meshes, which is too little to rank them. The order that can't be ranked against this one has a net moment. In r²SCAN itself, the best order with opposed spins lies 38 meV per Cr below parallel spins.", "This order strains the crystal by up to 0.4% and shifts atoms by up to 0.02 Å, which is averaged out in the structure above.", "r²SCAN had relaxed the crystal to 11.16 Å³ per atom.", "Band gap (r²SCANh): none, so it is a metal. The run keeps the crystal's symmetry, so it would miss a gap that needs orbitals or charges to order."]}, "run_times": {"this_calculation": ["r²SCAN single point, 16 runs: from 3 s (4 atoms, 400 k-points, light settings) to 45 s (16 atoms, 400 k-points, spin-polarised, light settings) on 4 vCPUs, summing to 3.4 min.", "r²SCAN single point, 2 runs (16 atoms, 1,568 k-points, spin-polarised): 4 to 5 s each on one H100 GPU.", "r²SCAN single point, 3 runs (spin-polarised): from 7 s (16 atoms, 200 k-points) to 11 s (16 atoms, 490 k-points) on 16 vCPUs (AMD EPYC), summing to 27 s.", "r²SCAN relaxation, 5 runs (spin-polarised): from 11 s (4 atoms, 1,024 k-points, 6 steps) to 82 s (4 atoms, 6,125 k-points, 6 steps) on 4 vCPUs, summing to 3.6 min.", "r²SCAN relaxation (16 atoms, 1,568 k-points, spin-polarised, 5 steps): 1.7 min on 16 vCPUs (Intel Xeon).", "r²SCAN+U single point, 11 runs (spin-polarised): from 4 s (4 atoms, 256 k-points) to 10 s (8 atoms, 200 k-points, light settings) on 4 vCPUs (AMD EPYC), summing to 74 s.", "r²SCAN+U single point, 9 runs (spin-polarised): from 5 s (16 atoms, 128 k-points, light settings) to 82 s (16 atoms, 1,568 k-points) on 16 vCPUs (AMD EPYC), summing to 3.5 min.", "r²SCAN+U search for the lowest filling of the orbitals, 2 runs (spin-polarised, light settings): 3 s (4 atoms, 50 k-points) and 9 s (16 atoms, 18 k-points) on 4 vCPUs (AMD EPYC).", "r²SCAN+U single point (4 atoms, 400 k-points, light settings): 2 s on 4 vCPUs (AMD EPYC).", "r²SCANh single point, 2 runs (16 atoms, 200 k-points, spin-polarised): 5.9 to 8.4 min each on 32 vCPUs (AMD EPYC).", "r²SCANh single point, 2 runs (4 atoms, 800 k-points, spin-polarised): 49 to 56 s each on 16 vCPUs (AMD EPYC).", "PBEsol+U single point, 12 runs (spin-polarised): from 3 s (4 atoms, 50 k-points) to 14 s (16 atoms, 20 k-points) on 4 vCPUs, summing to 70 s.", "PBEsol+U search for the lowest filling of the orbitals, 2 runs (spin-polarised, light settings): 1 s (4 atoms, 50 k-points) and 76 s (16 atoms, 20 k-points) on 4 vCPUs (AMD EPYC).", "r²SCANh relaxation (16 atoms, 200 k-points, spin-polarised, 5 steps): 43 min on 32 vCPUs (AMD EPYC).", "r²SCANh relaxation (4 atoms, 800 k-points, spin-polarised, 4 steps): 2.8 min on 16 vCPUs (AMD EPYC).", "Together these used 34 vCPU-hours and 10 s of an H100."]}}